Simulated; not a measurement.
{"formula": "C8H10Ag2N6O4S", "space_group": "C2/c", "property": "band gap under pressure", "method": {"name": "r²SCAN+rVV10, from cells of slightly less and more volume with the shape and atoms relaxed, at 0 K", "program": "dft", "known_error": "In our tests of r²SCAN on nine mostly stiff crystals without moments, the gap's dE/d ln V was on average 1.0 eV from the measured one and its dE/dP 7 meV per GPa, though a soft crystal's error per GPa can be many times that."}, "notes": ["The remaining notes are on the crystal's structure and ground state.", "r²SCAN+rVV10 puts Cu's and Ag's filled d levels too high, so such a compound's gap is typically 0.6 to 1.1 eV too narrow, and can close."], "caution": "Some of these results are doubtful; see the notes after them.", "values": {"gap_slope_with_pressure_meV_per_GPa": -30.3, "gap_slope_with_log_volume_eV": 0.84, "least_direct_gap_slope_with_log_volume_eV": 0.71, "hydrostatic_bulk_modulus_GPa": 27.6}, "structure": {"cell": {"a": 13.582, "b": 8.248, "c": 11.159, "beta": 108.29}, "sites": [["Ag", "8f", 0.2429, 0.1961, 0.2944], ["C", "8f", 0.0682, 0.2938, 0.9642], ["C", "8f", 0.1124, 0.4128, 0.0523], ["C", "8f", 0.1132, 0.2692, 0.8705], ["C", "8f", 0.2292, 0.4751, 0.9492], ["O", "8f", 0.0432, 0.0399, 0.1704], ["O", "8f", 0.0833, 0.249, 0.3324], ["N", "8f", 0.1917, 0.4964, 0.5452], ["N", "8f", 0.1921, 0.0705, 0.5613], ["N", "8f", 0.1932, 0.3581, 0.8619], ["H", "8f", 0.0058, 0.2181, 0.9722], ["H", "8f", 0.084, 0.436, 0.1315], ["H", "8f", 0.087, 0.1732, 0.8012], ["H", "8f", 0.1446, 0.0178, 0.6055], ["H", "8f", 0.1529, 0.1324, 0.4807], ["S", "4e", 0, 0.1432, 0.25]], "relaxed_in": "r²SCAN+rVV10", "starting_structure": "a measured one from the Crystallography Open Database"}, "ground_state": {"method": "r²SCAN+rVV10", "program": "dft", "energy_above_hull_meV_per_atom": 191, "band_gap_eV": 2.37, "magnetic_order": "none"}, "notes_on_the_results": {"notes": ["With 2% less and more volume (steps of 0.02 in ln V), and the shape and atoms relaxed, the pressure changes by +0.59 and −0.51 GPa, which is a bulk modulus of 27.6 GPa. Each 1% of volume changes a by 0.28%, b by 0.47% and c by 0.20%, and the angles too.", "The r²SCAN+rVV10 gap changes by −17 meV when squeezed and by +16 meV when stretched, so dE/d ln V is 0.84 eV and dE/dP is −30.3 meV per GPa.", "The least direct gap changes by −14 meV when squeezed and by +14 meV when stretched, so its dE/d ln V is 0.71 eV and its dE/dP is −25.6 meV per GPa.", "A slope of under 1 eV in the volume is within the method's error, so even its sign is unsure."]}, "run_times": {"this_property": ["r²SCAN+rVV10 relaxation in a fixed cell, 9 runs (62 atoms, 75 k-points): from 47 s (2 steps) to 3.8 min (10 steps) on 16 vCPUs (Intel Xeon), summing to 16 min.", "r²SCAN+rVV10 single point with band energies, 3 runs (62 atoms, 18 k-points, bands at 31 k-points): 17 to 25 s each on 16 vCPUs (Intel Xeon), summing to 62 s.", "Together these used 4.6 vCPU-hours."]}}